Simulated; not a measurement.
{"formula": "TiCoIn5", "space_group": "P4/mmm", "property": "altermagnetism and spin splitting", "method": {"name": "r²SCAN", "program": "dft", "known_error": "Its classing of a given order agreed with a second analysis for all 137 antiferromagnets in our tests, so it is as sure as the calculated order and structure."}, "notes": ["In the calculated order, spins are opposed in all of the Co–Ti pairs at 3.55 Å and in all of the Co–Co pairs at 4.48 Å. The real crystal's pattern can be another.", "The remaining notes are on the crystal's structure and ground state.", "r²SCAN puts the magnetic metals Cr, Fe and Co too low in energy beside many of their compounds, so one that has been made can seem unstable, most of all where that element is among its competing phases."], "caution": "The crystal's structure or ground state is in some doubt; see the notes after the results.", "values": {"is_altermagnet": false, "largest_spin_moment_within_a_sphere_μB": 1.12}, "structure": {"cell": {"a": 4.484, "c": 7.103}, "sites": [["Ti", "1a", 0, 0, 0], ["Co", "1b", 0, 0, 0.5], ["In", "1c", 0.5, 0.5, 0], ["In", "4i", 0, 0.5, 0.2939]], "relaxed_in": "r²SCAN", "starting_structure": "a calculated one from the Alexandria database"}, "ground_state": {"method": "r²SCAN", "program": "dft", "energy_above_hull_meV_per_atom": 91, "magnetic_order": "antiferromagnetic"}, "notes_on_the_results": {"notes": ["It isn't an altermagnet, since a translation takes one spin's atoms to the other's, which makes the two spins' bands the same at every k-point. None of the orders that were searched is one.", "The remaining notes are on the crystal's structure and ground state.", "Only some starts reach its moments, and DFT often gives such a metal moments that the real one lacks, so this one's may not be real."]}}